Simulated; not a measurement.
{"property": "migration barrier, by several methods", "host": "CdTe", "host_structure": "zinc-blende", "defect": "interstitial Sb", "charge": 1, "unpaired_electrons": 0, "definition": "The highest point of the lowest path that was found on which the guest can travel without end in at least one direction, counted from the defect's lowest form (a form is a relaxed local minimum), at a fixed charge and spin. As for diffusion in equilibrium, the path needn't pass through that form, though a guest that starts there has to get out of it first. The guest may take a host atom's site while that atom stays beside it (within 3.3 Å for the lowest form, unless the path has a lower one, and about 4.7 Å on the way, or 0.3 Å more in the larger cell). It leaves out the energy to form the defect, and any trapping at others. That path is r²SCAN's, for travel in all three dimensions, to within about 0.05 eV. A rough first look in r²SCAN tried the charges +3, +1, 0 and −1. This one was taken as the lowest of those over part of the gap. It needn't be the stable one at a given Fermi level.", "in_every_method": "The structures are r²SCAN's, in fixed supercells on the host's r²SCAN lattice, and the other methods' values are at those. A method shares the doubts of those that it builds on. There is no zero-point, thermal or spin–orbit term, and the two functionals have no added dispersion term. The values are for supercells with no spin polarisation, and a state with opposite moments on two parts of the defect can be lower. A charged cell has a uniform background, and no correction, which would nearly cancel in a barrier.", "check_against_measurements": "Only the two functionals were set against measurements of anything like this defect. The search can miss a lower form or path, which no later method would mend, and a measured barrier can include trapping or be along a harder direction.", "methods": [{"method": "r²SCAN", "program": "dft", "how": "Plane-wave PAW DFT, on the host's r²SCAN lattice, with the supercell fixed and all atoms free. Forms were relaxed from many starts and joined by climbing-image elastic bands, in r²SCAN at 420 eV, in 64 sites with 2×2×2 k-points. The search then went on from its low forms and hops in 128 sites with one mean-value k-point. In all it took 118 relaxations and 97 bands in r²SCAN. r²SCAN's barrier is from single points on the deciding structures, at 520 eV with 2×2×2 k-points. Those runs were made earlier, and aren't among the times below.", "known_error": "It missed 10 loosely measured barriers of interstitials, most in nitrides, by 0.43 eV on average (at worst 1.15 too low).", "doubts": ["Some of these results are doubtful; see the notes after them."], "barrier_eV": 0.55, "notes_on_the_results": {"doubts": ["The search reached its limit of time before it had tried every likely hop, so a lower path is likelier than usual."]}}, {"method": "HSE06", "program": "dft", "how": "r²SCAN's value, plus the change from r²SCAN to HSE06 in self-consistent single points, in 64 sites at 520 eV with 2×2×2 k-points.", "known_error": "With its own structures it did about as well as r²SCAN on those.", "barrier_eV": 0.56}, {"method": "RPA+ on r²SCAN's orbitals", "program": "dft", "how": "r²SCAN's value, plus the change from r²SCAN to exact exchange with random-phase correlation and a local short-range correction, evaluated once on r²SCAN's orbitals. That is for the whole cell of 64 sites at 500 eV, without the cores' correlation, at the one k-point (½, ½, 0).", "known_error": "It wasn't checked on this sort of defect, and was no nearer than r²SCAN to other guests' measured barriers. Another k-point moved its change by up to 0.24 eV in a test with a small gap, and by 0.03 or less in four others.", "doubts": ["Some of these results are doubtful; see the notes after them."], "barrier_eV": 0.59, "each_run_with_its_scf": ["96.2 minutes on 32 vCPUs, with 42 GiB", "118.7 minutes on 32 vCPUs, with 42 GiB"], "notes_on_the_results": {"doubts": ["r²SCAN's gap at that k-point is only 0.37 eV in one structure, and the RPA is unsure at small gaps."]}}, {"method": "RPA+ on HSE06's orbitals", "program": "dft", "how": "HSE06's value, plus the change from HSE06 to exact exchange with random-phase correlation and a local short-range correction, evaluated once on HSE06's orbitals. That is for the whole cell of 64 sites at 500 eV, without the cores' correlation, at the one k-point (½, ½, 0).", "known_error": "It wasn't checked on this sort of defect, and was no nearer than r²SCAN to other guests' measured barriers. Other k-points moved its change by up to 0.05 eV in five hops in Si and Ge.", "barrier_eV": 0.59, "each_run_with_its_scf": ["121.4 minutes on 60 vCPUs, with 52 GiB", "137.3 minutes on 60 vCPUs, with 52 GiB"]}, {"method": "CCSD(T) embedded in RPA+", "program": "dft", "how": "The value in RPA+ on HSE06's orbitals, plus the change when coupled cluster with singles, doubles and perturbative triples replaces it for a region around the defect, in the same cell and at the same k-point. It keeps about 8 to 11 virtual natural orbitals for each occupied one, with an MP2 correction for more. The rest of the crystal stays in RPA+.", "known_error": "It wasn't checked on this sort of defect, and was no nearer than r²SCAN to other guests' measured barriers. A larger region or more virtual orbitals moved it by up to 0.03 eV in five simple closed-shell hops.", "why_null": "It wasn't run, since a region of whole shells, with all the nearest neighbours of the atoms that change, would have over about 48 occupied orbitals, the limit that was set for these machines' memory.", "barrier_eV": null}], "structures": {"about": "r²SCAN's places in the smaller cell, in Å, of the atoms near the change, at the minimum and then at the saddle, where like atoms are paired by nearness. The saddle needn't lie beside the minimum, so the arrows needn't show a single hop, and an atom's periodic image may be nearer to the guest than the place that is shown.", "unit_cell_ang": [[6.557, 0.0, 0.0], [0.0, 6.557, 0.0], [0.0, 0.0, 6.557]], "supercell_ang": [[0.0, 0.0, 13.115], [13.115, 0.0, 0.0], [0.0, 13.115, 0.0]], "atoms": ["Sb 0.00 0.00 0.00 → -0.33 -1.41 1.32", "Cd -0.80 2.46 0.77 → -0.96 1.21 0.70", "Te 0.90 -0.84 2.57 → 1.59 -1.11 3.24", "Te 1.08 3.41 -1.10 → 0.80 2.80 -0.80", "Te -2.65 3.11 2.63 → -2.46 2.80 2.45", "Cd -0.92 4.69 -2.67 → -0.87 4.43 -2.40", "Cd 2.36 1.19 -2.38 → 2.41 1.16 -2.46", "Cd 2.65 4.68 0.90 → 2.41 4.48 0.81", "Te -2.57 -0.83 -0.90 → -2.71 -0.43 -1.05", "Cd 2.40 1.16 4.04 → 2.55 1.39 4.21", "Cd -1.00 -2.25 4.20 → -0.90 -2.37 4.46", "Cd 2.60 -2.34 0.78 → 2.80 -2.37 0.75"]}, "run_times": ["r²SCAN single point, in the DFT code, 2 runs (65 atoms): 59 to 61 s each on 16 vCPUs (Intel Xeon).", "HSE06 single point, in the DFT code, 2 runs (65 atoms): 445 to 522 s each on 16 vCPUs (Intel Xeon).", "RPA+ single point on r²SCAN's orbitals, in the DFT code, 2 runs (65 atoms): 5,770 to 7,124 s each on 32 vCPUs (Intel Xeon).", "RPA+ single point on HSE06's orbitals, in the DFT code, 2 runs (65 atoms): 7,285 to 8,240 s each on 60 vCPUs (Intel Xeon)."]}